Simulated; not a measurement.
{"formula": "Ti6PtZn", "space_group": "Pm-3", "property": "relaxed structure and formation energy", "method": {"name": "r²SCAN", "program": "dft", "known_error": "On alloys and other crystals with few anions or none in our tests, it missed measured formation enthalpies by 0.05 eV per atom and volumes by 1.5% on average. Its competing phases and elements may have used any of our builds. Put on one zero, their energies agreed within 0.13 meV per atom in nine of ten, but about one magnetic run in fifty ended in another state."}, "notes": ["A learned potential took the relaxation's first steps, and DFT finished it. No distortion of lower symmetry was looked for, except any that an order of spins or orbitals brings, so the crystal may be unstable against one.", "The values with spin–orbit coupling rest on a further run, with no atom moved and the spins started along c. All the others leave it out.", "The hull is built from a list of measured and predicted phases of these elements, in the same method. Most of those were relaxed by a learned potential and then loosely by DFT, which in a few left the potential's cell as it was.", "In our tests the cohesive energies of 22 transition metals missed by 0.4 eV per atom on average, and a compound carries its elements' errors in proportion.", "The states at the Fermi level are averaged over about 0.1 eV.", "The formation energy is relative to ω-Ti (lower in r²SCAN than its usual form), fcc Pt and hcp Zn.", "Our list of phases has no other structure of this formula, so none was compared."], "caution": "Some of these results are doubtful; see the notes after them.", "values": {"formation_energy_eV_per_atom": -0.401, "energy_above_hull_meV_per_atom": 14, "cohesive_energy_eV_per_atom": 4.81, "band_gap_eV": 0.0, "states_at_fermi_level_per_eV_per_atom": 1.04, "unenhanced_sommerfeld_coefficient_mJ_per_K2_per_mol_of_atoms": 2.45, "density_g_per_cm3": 7.11, "volume_Å3_per_atom": 15.99, "magnetic_order": "antiferromagnetic", "kind_of_order_is_decided_in_this_method": true, "net_moment_μB_per_formula_unit": 0.0, "formation_energy_with_spin_orbit_eV_per_atom": -0.404, "band_gap_with_spin_orbit_eV": 0.0, "states_at_fermi_level_with_spin_orbit_per_eV_per_atom": 1.03, "dimensions_of_bonding": 3, "is_polar": false, "nearest_neighbours_Å": {"Ti–Ti": 2.51, "Ti–Pt": 2.82, "Ti–Zn": 2.82}, "neighbours": {"Ti": "10 Ti (1 at 2.51, 1 at 2.53 and 8 at 3.09 Å), 2 Zn at 2.82 Å and 2 Pt at 2.82 Å", "Pt": "12 Ti at 2.82 Å [icosahedron]", "Zn": "12 Ti at 2.82 Å [icosahedron]"}, "lowest_mixture_of_other_formulas": [{"formula": "Ti3Pt", "space_group": "Pm-3n", "share_of_atoms": 0.5, "formation_energy_eV_per_atom": -0.694, "structure_is_from": "the Materials Project"}, {"formula": "Ti2Zn", "space_group": "I4/mmm", "share_of_atoms": 0.375, "formation_energy_eV_per_atom": -0.18, "structure_is_from": "the Materials Project"}, {"formula": "Ti", "share_of_atoms": 0.125}], "energy_above_that_mixture_meV_per_atom": 14}, "structure": {"cell": {"a": 5.038}, "sites": [["Ti", "6f", 0.2507, 0, 0.5], ["Pt", "1a", 0, 0, 0], ["Zn", "1b", 0.5, 0.5, 0.5]], "relaxed_in": "r²SCAN", "before_relaxation": {"source": "a calculated one from the Open Quantum Materials Database", "space_group": "Pm-3", "cell": {"a": 5.031}, "sites": [["Ti", "6f", 0.2472, 0, 0.5], ["Pt", "1a", 0, 0, 0], ["Zn", "1b", 0.5, 0.5, 0.5]]}}, "notes_on_the_results": {"notes": ["The relaxed crystal is itself among the listed phases, one from OQMD.", "DFT often gives a metal weak moments that the real one lacks, so this one's may not be real.", "In its magnetic order, a distortion strains the crystal by up to 0.2% and shifts atoms by up to 0.01 Å, which is averaged out in the structure that is given."]}, "run_times": {"relaxation_and_ground_state": ["The learned potential PET-MAD, first guess at the structure, which DFT may not use (8 atoms): 16 s on 4 vCPUs (AMD EPYC).", "r²SCAN single point, 6 runs (8 atoms): from 5 s (5×5×5 k-mesh, spin-polarised) to 25 s (686 k-points, spin-polarised) on 4 vCPUs, summing to 75 s.", "r²SCAN single point, 7 runs (spin-polarised): from 14 s (8 atoms, 432 k-points, light settings) to 34 s (16 atoms, 216 k-points, light settings) on 16 vCPUs (AMD EPYC), summing to 2.5 min.", "r²SCAN relaxation, 2 runs (8 atoms, 432 k-points): 8 s (5 steps) and 38 s (spin-polarised, 4 steps) on 4 vCPUs.", "r²SCAN relaxation, 2 runs (spin-polarised, 5 steps): 12 s (8 atoms, 432 k-points) and 34 s (16 atoms, 6×6×6 k-mesh) on 16 vCPUs (AMD EPYC).", "r²SCAN single point, 3 runs (8 atoms, spin-polarised): from 24 s (864 k-points) to 81 s (432 k-points, light settings) on 4 vCPUs (AMD EPYC), summing to 2.7 min.", "r²SCAN single point, 4 runs (spin-polarised): from 12 s (8 atoms, 432 k-points, light settings) to 36 s (16 atoms, 432 k-points) on 16 vCPUs (AMD EPYC), summing to 85 s.", "r²SCAN single point (16 atoms, 216 k-points, spin-polarised, light settings): 2.7 min on 16 vCPUs (AMD EPYC).", "r²SCAN single point (8 atoms, 432 k-points, spin-polarised, light settings): 6.3 min on 4 vCPUs (AMD EPYC).", "r²SCAN relaxation, 5 runs (spin-polarised): from 25 s (8 atoms, 432 k-points, 2 steps) to 45 s (16 atoms, 6×6×6 k-mesh, 6 steps) on 16 vCPUs (AMD EPYC), summing to 2.9 min.", "r²SCAN single point with band energies (16 atoms, 432 k-points, bands at 145 k-points, spin-polarised): 2.0 min on 4 vCPUs (Intel Xeon).", "r²SCAN single point with density of states (16 atoms, 4×4×4 k-mesh, 8×8×8 k-mesh for the density of states, spin-polarised): 33 s on 4 vCPUs (AMD EPYC 9R45).", "r²SCAN+SOC single point with density of states (16 atoms, 4×4×4 k-mesh, 8×8×8 k-mesh for the density of states): 15 min on 16 vCPUs (Intel Xeon).", "Together these used 7.7 vCPU-hours."]}}